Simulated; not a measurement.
{"formula": "Na(CH4ON2)Cl·H2O", "space_group": "C2", "property": "surface energy and band edges", "of": {"face": "(0 0 1)", "terminations": ["H, with O at 0.28 Å beneath it as cut", "H2Cl, with N at 0.33 Å beneath it as cut"]}, "method": {"name": "r²SCAN+rVV10 on a slab, with HSE06 for the band edges that are marked so", "program": "dft", "known_error": "In our tests on ten faces, ionisation energies were on average 0.4 eV off in HSE06 and 0.8 in r²SCAN, and up to 1.1 and 1.7 too low (MgO), and seven faces' affinities 0.3 and 0.4 eV off on average, and up to 0.9 and 1.2; the surface energy is untested."}, "notes": ["The band edges are the crystal's own, and leave out the face's states in the gap, which either side may hold.", "Layers, chains or molecules can stay where the learned potential left them, with forces under the limit, so the outer atoms' moves are unsure.", "The slab's two sides differ, so its energy and stress are their means, and any pair of numbers is in the order of the terminations.", "The slab is bare and stoichiometric. A learned potential (PET-OMat) chose its cut and starting positions, from which r²SCAN+rVV10 relaxed it, with its middle held. A reconstruction may have been missed.", "The remaining notes are on the crystal's structure and ground state.", "The gap in r²SCAN+rVV10 is typically 20 to 30% too narrow, by our tests."], "caution": "Some of these results are doubtful; see the notes after them.", "values": {"mean_surface_energy_J_per_m2": 0.29, "ionisation_energy_eV": [6.2, 6.76], "electron_affinity_eV": [0.69, 1.25], "ionisation_energy_hse06_eV": [6.88, 7.45], "electron_affinity_hse06_eV": [0.32, 0.89], "filled_surface_states_above_valence_top_eV": 0.15, "empty_surface_states_below_conduction_bottom_eV": 0.16, "mean_tensile_surface_stress_averaged_over_directions_N_per_m": 0.4, "outer_atoms_move_out_from_slab_middle_A": [{"H": 0.6}, {"H": {"least": -0.34, "greatest": -0.21}, "Cl": -0.59}]}, "structure": {"cell": {"a": 18.275, "b": 5.074, "c": 6.353, "beta": 109.27}, "sites": [["Na", "4c", 0, 0, 0.2379], ["C", "4c", 0.1622, 0.7943, 0.1704], ["O", "2a", 0, 0.3517, 0], ["O", "2b", 0, 0.6836, 0.5], ["O", "4c", 0.0895, 0.8001, 0.0839], ["N", "4c", 0.1976, 0.6233, 0.3338], ["N", "4c", 0.2073, 0.963, 0.105], ["H", "4c", 0.0433, 0.4763, 0.0413], ["H", "4c", 0.0441, 0.563, 0.5461], ["H", "4c", 0.165, 0.4971, 0.389], ["H", "4c", 0.1823, 0.0683, 0.9642], ["H", "4c", 0.2559, 0.6006, 0.3861], ["H", "4c", 0.2343, 0.4527, 0.8289], ["Cl", "4c", 0.117, 0.2161, 0.6066]], "relaxed_in": "r²SCAN+rVV10", "starting_structure": "a measured one from the Crystallography Open Database", "slab": {"atoms": 78, "thickness_A": 18.0, "surface_cell": {"a": 5.07, "b": 9.48, "gamma": 74.5}}}, "ground_state": {"method": "r²SCAN+rVV10", "program": "dft", "energy_above_hull_meV_per_atom": 20, "magnetic_order": "none"}, "notes_on_the_results": {"notes": ["Relaxing moves H atoms by up to 1.2 Å, so the values are of a face that has rearranged, and may no longer end as it was cut.", "The lowest of the face's empty states lies only 0.85 eV under the lower of the two vacuum levels. If it's on that side, it may reach well outside the face.", "The cut breaks 4.3 Na–Cl (2.82 Å) and 2.2 Na–O (2.31 Å) bonds per nm², besides 2.2 H–Cl (2.16 Å) contacts and 4.3 H···Cl (2.35 Å) hydrogen bonds, for the two new faces together.", "The remaining notes are on the crystal's structure and ground state.", "Its volume ends 6% smaller than in the measured structure from which it began. The calculation leaves out thermal and zero-point expansion."]}, "run_times": {"this_property": ["The learned potential PET-OMat, first guess at the structure, which DFT may not use (26 atoms): 12 s on 4 vCPUs (AMD EPYC).", "The learned potential PET-OMat, screening and relaxations of candidate slabs, 4 runs: from 6.3 min (at most 200 atoms, 1 face) to 15 min (at most 128 atoms, 13 faces) on 16 vCPUs (AMD EPYC), summing to 38 min.", "r²SCAN+rVV10 relaxation in a fixed cell, 6 runs (cell with vacuum): from 31 s (52 atoms, 8 k-points, 12 steps) to 49 s (78 atoms, 12 k-points, 9 steps) on 16 vCPUs (AMD EPYC), summing to 4.2 min.", "r²SCAN+rVV10 single point, 13 runs: from 6 s (52 atoms, 6 k-points, cell with vacuum) to 29 s (78 atoms, 12 k-points, cell with vacuum) on 16 vCPUs (AMD EPYC), summing to 3.8 min.", "r²SCAN+rVV10 single point (26 atoms, 48 k-points): 22 s on 4 vCPUs (AMD EPYC).", "r²SCAN+rVV10 single point with band energies, 3 runs (78 atoms, bands at 22 k-points, cell with vacuum): from 52 s (16 k-points) to 64 s (12 k-points) on 16 vCPUs (AMD EPYC), summing to 3.0 min.", "r²SCAN+rVV10 single point with band energies, 2 runs (26 atoms, bands at 1 k-point): 13 s (30 k-points) and 16 s (36 k-points) on 4 vCPUs (Intel Xeon).", "HSE06 single point, 4 runs: from 15 s (26 atoms, 30 k-points) to 39 s (52 atoms, 6 k-points, cell with vacuum) on 16 vCPUs (AMD EPYC), summing to 1.8 min.", "Together these used 14 vCPU-hours.", "These runs were for 3 cuts of its faces together."]}}